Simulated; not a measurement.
{"formula": "VNiSi", "space_group": "Pnma", "property": "electric field gradients and quadrupole couplings", "method": {"name": "r²SCAN", "program": "our DFT code", "known_error": "In our tests on 74 crystals, none a known magnet or with a U, 83 quadrupole couplings lay typically 10% from the measured ones, but small ones can be far off, and in four salts with nearly degenerate d orbitals Fe's Mössbauer splittings were mostly 1.6 to 3 times too large."}, "notes": ["The gradients are for atoms at rest. Vzz is the tensor's principal value of largest size. A coupling is the size of eQVzz/h, for the isotope's tabulated quadrupole moment Q (Stone, IAEA, INDC(NDS)-0833, 2021).", "The gradient at Ni is less sure than the known error says. In our repeats of gradients over 0.3 × 10²¹ V/m² that passed our other checks, our DFT code's and VASP's sizes differed by over a quarter at 17 of 48 sites of Ni and 12 of 44 of Ir, against 4% of all others.", "The gradients are those of the magnetic state, whose order, uneven filling of the orbitals or slight distortion can give a site a gradient or an asymmetry that the structure's symmetry forbids. Where it makes a site's atoms differ, the largest is given. An NQR line leaves out the hyperfine field of that order, which would split it.", "The remaining notes are on the crystal's structure and ground state.", "r²SCAN can give a metal moments that are too large, or that the real one lacks, and can choose the wrong order."], "caution": "Some of these results are doubtful; see the notes after them.", "values": {"sites": {"V": {"Vzz_1e21_V_per_m2": -1.41, "asymmetry": 0.7, "Vzz_axis": "towards a neighbouring Si", "isotope": "51V", "quadrupole_coupling_size_MHz": 1.77, "highest_NQR_line_MHz": 0.359}, "Ni": {"Vzz_1e21_V_per_m2": 0.93, "asymmetry": 0.57, "isotope": "61Ni", "quadrupole_coupling_size_MHz": 3.65, "highest_NQR_line_MHz": 1.92}, "Si": {"Vzz_1e21_V_per_m2": -0.95, "asymmetry": 0.42}}}, "structure": {"cell": {"a": 5.913, "b": 3.615, "c": 6.841}, "sites": [["V", "4c", 0.0251, 0.25, 0.1754], ["Ni", "4c", 0.145, 0.25, 0.56], ["Si", "4c", 0.2666, 0.25, 0.8748]], "relaxed_in": "r²SCAN", "starting_structure": "a calculated one from the Materials Project"}, "ground_state": {"method": "r²SCAN", "program": "our DFT code", "energy_above_hull_meV_per_atom": 0, "magnetic_order": "antiferromagnetic"}, "notes_on_the_results": {"notes": ["By Löwdin's projections, V's d orbitals hold 4.00 electrons, and dxy + dx²−y² − (dxz + dyz)/2 − dz² is −0.04, with z along the axis of Vzz. These counts move charge from anions to cations, so they compare only between sites with like neighbours, and to about 0.03 electron. A positive imbalance makes Vzz more positive, but uneven p orbitals, which aren't counted, often outweigh it.", "At Ni and Si, a coarser mesh of k-points may change the gradient by up to a quarter, or by 0.04 × 10²¹ V/m² where it is small."]}, "run_times": {"this_property": ["Our DFT code, r²SCAN single point with electric field gradients, 2 runs (12 atoms, spin-polarised): 94 s (1,248 k-points) and 2.2 min (588 k-points) on 16 vCPUs (AMD EPYC).", "Our DFT code, r²SCAN single point (12 atoms, 588 k-points, spin-polarised): 56 s on 16 vCPUs (AMD EPYC).", "Together these used 75 vCPU-minutes."]}}